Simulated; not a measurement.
{"formula": "AsPO4", "space_group": "Pnma", "property": "orbital make-up of the electronic states", "method": {"name": "r²SCAN+rVV10, with Löwdin's projections of the states", "program": "our DFT code", "known_error": "In our tests on 61 crystals, our DFT code and VASP agreed within 0.05 eV on a centre and 1 point on a share nine times in ten, but another choice of orbitals often changes a share by 10 to 60% of itself, and typically moves a centre by 0.1 eV, or by 0.3 for an early metal's d and 0.7 for a metal's p."}, "notes": ["Our DFT code projects the states on free atoms' orbitals, made orthogonal by Löwdin's method, and our own script averages over energy, so counts and shares are approximate.", "A shell's centre is the mean energy of the middle 80% of its filled states, over all its element's atoms, and its marks are the means around their 10% and 90% points. Its count includes its share of the bonds, so a formally empty shell has one too.", "What a shell has below the lowest energy that is counted, as in the 2s bands of N, O and F, is left out, so its count can be short.", "Energies are from the valence-band top, and states are counted down to −12 eV, or −17 for As 4s. A shell may have gaps between its marks, so its centre is a mean and needn't be a level. Weight in a distant band can pull a mark far out, and the centre too.", "The shares of the highest filled and the lowest empty state are means over any states that are degenerate with them. Those within 0.3 eV can differ, since a flatter band nearby can outweigh that state.", "The rest of the states lies in shells that aren't named, such as most elements' outer s, or in no orbital, as between the atoms.", "The remaining notes are on the crystal's structure and ground state.", "The gap in r²SCAN+rVV10 is typically 20 to 30% too narrow, by our tests."], "structure": {"cell": {"a": 8.301, "b": 5.04, "c": 7.107}, "sites": [["As", "4c", 0.2495, 0.25, 0.1998], ["P", "4c", 0.0781, 0.25, 0.819], ["O", "4c", 0.2333, 0.25, 0.9457], ["O", "4c", 0.4208, 0.25, 0.5826], ["O", "8d", 0.0971, 0.0043, 0.6863]], "relaxed_in": "r²SCAN+rVV10", "starting_structure": "a measured one from the Crystallography Open Database"}, "values": {"filled_shells": {"As 4s": {"electrons_per_atom": 1.5, "centre_eV": -6.57, "lower_mark_eV": -11.4, "upper_mark_eV": -0.4}, "As 4p": {"electrons_per_atom": 1.6, "centre_eV": -4.15, "lower_mark_eV": -7.4, "upper_mark_eV": -0.4}, "P 3p": {"electrons_per_atom": 1.1, "centre_eV": -5.31, "lower_mark_eV": -9.1, "upper_mark_eV": -2.0}, "O 2p": {"electrons_per_atom": 5.0, "centre_eV": -3.02, "lower_mark_eV": -7.6, "upper_mark_eV": -0.4}}, "shares_within_0.3_eV_of_the_valence_band_top_percent": {"O 2p": 83, "As 4p": 7, "As 4s": 7, "P 3p": 1, "the rest": 2}, "shares_within_0.3_eV_of_the_conduction_band_bottom_percent": {"As 4p": 67, "O 2p": 15, "P 3p": 2, "the rest": 16}, "shares_of_the_highest_filled_state_percent": {"O 2p": 98, "P 3p": 1, "the rest": 1}, "shares_of_the_lowest_empty_state_percent": {"As 4p": 67, "O 2p": 14, "P 3p": 2, "the rest": 16}}, "ground_state": {"method": "r²SCAN+rVV10", "program": "our DFT code", "energy_above_hull_meV_per_atom": 0, "magnetic_order": "none"}, "notes_on_the_results": {"notes": ["The remaining notes are on the crystal's structure and ground state.", "An estimate puts this formula's other structure higher. It rests on a stored DFT result in VASP's r²SCAN+D4, shifted by a fit to the scale of our DFT code's r²SCAN+rVV10. Only the shift depends on a structure that a learned potential relaxed."]}, "run_times": {"this_property": ["Our DFT code, r²SCAN+rVV10 single point with density of states (24 atoms, 60 k-points, 616-point k-mesh for the density of states): 22 s on 16 vCPUs (AMD EPYC)."]}}